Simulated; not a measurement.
{"formula": "Mg2Pd3O8", "space_group": "C2/m", "property": "infrared spectrum", "method": {"name": "r²SCAN, from the harmonic vibrations at Γ and the Born charges", "program": "dft", "known_error": "In our tests of r²SCAN on 200 measured infrared and Raman lines of 41 crystals, half of the frequencies were within 1.6% and nine in ten within 7%, soft ones worst, but no intensity was compared with a measurement."}, "notes": ["By symmetry, the optical modes are 10Ag + 8Bg, seen in Raman spectra alone; and 7Au + 11Bu, seen in infrared spectra alone.", "Only a few kinds of bond are examined in naming a mode's motion, so it may also stretch others.", "The lines are at their harmonic, transverse frequencies. Stability away from Γ wasn't calculated. Intensities are areas, averaged over directions and for a mole of the formula as it's written. A relative one has the largest as 100, and is null where symmetry forbids the line. Brackets give the direction of the field that is absorbed. Only the main shares of the kinetic energy are given.", "The remaining notes are on the crystal's structure and ground state.", "In our tests on compounds of Rh, Ir, Pd, Pt or Au with oxygen or a halogen, the gap in r²SCAN was typically 30 to 50% narrower than HSE06's, which may itself be too wide."], "caution": "Some of these results are doubtful; see the notes after them.", "structure": {"cell": {"a": 9.783, "b": 5.93, "c": 5.168, "beta": 101.35}, "sites": [["Mg", "4i", 0.294, 0, 0.9124], ["Pd", "2a", 0, 0, 0], ["Pd", "4h", 0, 0.252, 0.5], ["O", "4i", 0.1061, 0, 0.3696], ["O", "4i", 0.3928, 0, 0.6151], ["O", "8j", 0.122, 0.228, 0.8628]], "relaxed_in": "r²SCAN", "starting_structure": "a calculated one from the Alexandria database"}, "values": {"infrared_active_lines": 18, "strongest_line_cm-1": 555, "its_intensity_km_per_mol": 1713, "total_intensity_km_per_mol": 7669, "highest_polar_longitudinal_frequency_cm-1": 710, "lines": [{"frequency_cm-1": 183, "symmetry": "Bu (⊥ b)", "relative_intensity": 1, "raman_active": false, "kinetic_energy": "Pd 58%, O 38%"}, {"frequency_cm-1": 196, "symmetry": "Bg", "relative_intensity": null, "raman_active": true, "kinetic_energy": "Pd 78%, O 17%"}, {"frequency_cm-1": 212, "symmetry": "Au (∥ b)", "relative_intensity": 0, "raman_active": false, "kinetic_energy": "Pd 60%, Mg 24%, O 16%"}, {"frequency_cm-1": 215, "symmetry": "Ag", "relative_intensity": null, "raman_active": true, "kinetic_energy": "Mg 57%, O 41%"}, {"frequency_cm-1": 236, "symmetry": "Bg", "relative_intensity": null, "raman_active": true, "kinetic_energy": "Pd 78%, O 20%"}, {"frequency_cm-1": 241, "symmetry": "Bu (⊥ b)", "relative_intensity": 15, "raman_active": false, "kinetic_energy": "Mg 62%, Pd 30%"}, {"frequency_cm-1": 267, "symmetry": "Au (∥ b)", "relative_intensity": 6, "raman_active": false, "kinetic_energy": "Mg 45%, Pd 35%, O 20%"}, {"frequency_cm-1": 276, "symmetry": "Ag", "relative_intensity": null, "raman_active": true, "kinetic_energy": "O 50%, Mg 49%"}, {"frequency_cm-1": 280, "symmetry": "Bu (⊥ b)", "relative_intensity": 12, "raman_active": false, "kinetic_energy": "O 49%, Pd 31%, Mg 20%"}, {"frequency_cm-1": 303, "symmetry": "Ag", "relative_intensity": null, "raman_active": true, "kinetic_energy": "Mg 49%, Pd 31%, O 20%"}, {"frequency_cm-1": 317, "symmetry": "Bg", "relative_intensity": null, "raman_active": true, "kinetic_energy": "O 58%, Mg 35%", "motion": "stretches Mg–O"}, {"frequency_cm-1": 326, "symmetry": "Bu (⊥ b)", "relative_intensity": 14, "raman_active": false, "kinetic_energy": "Mg 64%, Pd 18%, O 18%"}, {"frequency_cm-1": 355, "symmetry": "Bg", "relative_intensity": null, "raman_active": true, "kinetic_energy": "Mg 54%, O 39%", "motion": "stretches Mg–O"}, {"frequency_cm-1": 357, "symmetry": "Bu (⊥ b)", "relative_intensity": 6, "raman_active": false, "kinetic_energy": "Pd 59%, O 27%"}, {"frequency_cm-1": 366, "symmetry": "Ag", "relative_intensity": null, "raman_active": true, "kinetic_energy": "Pd 50%, Mg 35%, O 15%"}, {"frequency_cm-1": 385, "symmetry": "Au (∥ b)", "relative_intensity": 0, "raman_active": false, "kinetic_energy": "O 81%, Mg 15%", "motion": "stretches Mg–O"}, {"frequency_cm-1": 422, "symmetry": "Ag", "relative_intensity": null, "raman_active": true, "kinetic_energy": "O 96%", "motion": "stretches Mg–O"}, {"frequency_cm-1": 460, "symmetry": "Bu (⊥ b)", "relative_intensity": 9, "raman_active": false, "kinetic_energy": "O 87%", "motion": "stretches Mg–O"}, {"frequency_cm-1": 475, "symmetry": "Bg", "relative_intensity": null, "raman_active": true, "kinetic_energy": "O 92%", "motion": "stretches Pd–O"}, {"frequency_cm-1": 505, "symmetry": "Ag", "relative_intensity": null, "raman_active": true, "kinetic_energy": "O 95%", "motion": "stretches Pd–O"}, {"frequency_cm-1": 507, "symmetry": "Bg", "relative_intensity": null, "raman_active": true, "kinetic_energy": "O 90%", "motion": "stretches Pd–O"}, {"frequency_cm-1": 510, "symmetry": "Bu (⊥ b)", "relative_intensity": 87, "raman_active": false, "kinetic_energy": "O 84%", "motion": "stretches Pd–O"}, {"frequency_cm-1": 521, "symmetry": "Au (∥ b)", "relative_intensity": 0, "raman_active": false, "kinetic_energy": "O 90%", "motion": "stretches Pd–O"}, {"frequency_cm-1": 532, "symmetry": "Ag", "relative_intensity": null, "raman_active": true, "kinetic_energy": "O 94%", "motion": "stretches Pd–O"}, {"frequency_cm-1": 533, "symmetry": "Bu (⊥ b)", "relative_intensity": 15, "raman_active": false, "kinetic_energy": "O 89%", "motion": "stretches Pd–O"}, {"frequency_cm-1": 553, "symmetry": "Bg", "relative_intensity": null, "raman_active": true, "kinetic_energy": "O 91%", "motion": "stretches Pd–O"}, {"frequency_cm-1": 555, "symmetry": "Au (∥ b)", "relative_intensity": 100, "raman_active": false, "kinetic_energy": "O 83%, Pd 16%", "motion": "stretches Pd–O"}, {"frequency_cm-1": 563, "symmetry": "Au (∥ b)", "relative_intensity": 8, "raman_active": false, "kinetic_energy": "O 93%", "motion": "stretches Pd–O and Mg–O"}, {"frequency_cm-1": 563, "symmetry": "Bu (⊥ b)", "relative_intensity": 27, "raman_active": false, "kinetic_energy": "O 84%", "motion": "stretches Pd–O"}, {"frequency_cm-1": 571, "symmetry": "Ag", "relative_intensity": null, "raman_active": true, "kinetic_energy": "O 98%", "motion": "stretches Pd–O"}, {"frequency_cm-1": 577, "symmetry": "Bu (⊥ b)", "relative_intensity": 55, "raman_active": false, "kinetic_energy": "O 80%, Pd 19%", "motion": "stretches Pd–O"}, {"frequency_cm-1": 588, "symmetry": "Au (∥ b)", "relative_intensity": 53, "raman_active": false, "kinetic_energy": "O 91%", "motion": "stretches Pd–O"}, {"frequency_cm-1": 591, "symmetry": "Bg", "relative_intensity": null, "raman_active": true, "kinetic_energy": "O 93%", "motion": "stretches Pd–O"}, {"frequency_cm-1": 616, "symmetry": "Ag", "relative_intensity": null, "raman_active": true, "kinetic_energy": "O 98%", "motion": "stretches Pd–O and Mg–O"}, {"frequency_cm-1": 665, "symmetry": "Bu (⊥ b)", "relative_intensity": 39, "raman_active": false, "kinetic_energy": "O 84%", "motion": "stretches Pd–O and Mg–O"}, {"frequency_cm-1": 676, "symmetry": "Ag", "relative_intensity": null, "raman_active": true, "kinetic_energy": "O 93%", "motion": "stretches Pd–O and Mg–O"}]}, "ground_state": {"method": "r²SCAN", "program": "dft", "energy_above_hull_meV_per_atom": 32, "magnetic_order": "none"}, "notes_on_the_results": {"notes": ["The second strongest line, at 510 cm⁻¹, is 87% as strong as the strongest, so a small error could make them change places.", "The Born charges, as means over directions and each element's atoms, are 2.35 for Mg, 3.05 for Pd and −1.73 for O. A line's dipole needn't follow from the mean Born charges, since their principal values run from 1.96 to 2.98 for Mg, from 0.99 to 4.90 for Pd and from −2.61 to −0.57 for O."]}, "run_times": {"this_property": ["r²SCAN DFPT Γ-point phonons, permittivity and Born charges with their ground state (13 atoms, 120 k-points, further k-points of its own for the field's response): 41 s on 16 vCPUs (AMD EPYC)."]}}